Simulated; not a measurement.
{"formula": "GaAlN2", "space_group": "Pmc2_1", "property": "point defect", "of": {"defect": "Mg on Ga's site"}, "method": {"name": "r²SCAN supercell at one k-point, searched from several starting structures in PBEsol, relaxed in VASP, given its energies by single points in our DFT code, corrected for its size, and set against HSE06's band edges", "program": "VASP 6.6.1 for the supercells' structures, with our DFT code for their energies, our DFT code for the band edges and the permittivity, and pydefect 0.10.1 for the correction", "known_error": "Twenty-four acceptors' levels were 0.26 eV from measured ones on average, and mostly too deep, and localised holes were up to 0.8 eV too deep; formation energies were 0.5 eV off for Schottky and Frenkel pairs, nearly all in halides, and a like calculation of neutral oxygen vacancies was 0.8 eV off. All those tests but the oxygen vacancies' had VASP's energies for the supercells, and not our DFT code's. The cells weren't relaxed again in our DFT code, which would usually change the energies only slightly."}, "notes": ["Charges from +1 to −1 were calculated, in a supercell of 64 atoms whose images lie 9.8 Å apart. There, at one mean-value k-point, away from Γ, VASP relaxed seven defect structures with PBEsol, and then, with r²SCAN, the best at each charge that the defect held. A relaxation stops, often at its first step in the second functional, once it is predicted to gain under 4 meV more in the first or 8 meV in the second, and that gain is counted. One that runs out of steps may have up to 50 meV left. The size correction (after Kumagai and Oba) uses a static permittivity of 8.6 to 9.7 by axis.", "The remaining notes are on the crystal's structure and ground state.", "The gap in r²SCAN is typically 20 to 30% too narrow, by our tests."], "caution": "Some of these results are doubtful; see the notes after them.", "structure": {"cell": {"a": 3.145, "b": 5.438, "c": 5.093}, "sites": [["Ga", "2a", 0, 0.1683, 0], ["Al", "2b", 0.5, 0.3342, 0.4995], ["N", "2a", 0, 0.1734, 0.385], ["N", "2b", 0.5, 0.3404, 0.8712]], "relaxed_in": "r²SCAN", "starting_structure": "an ordered model of a disordered alloy, made by putting other elements into a structure from the Materials Project or the Crystallography Open Database and relaxing it with the learned potential PET-OMat"}, "values": {"host_band_gap_eV": 4.38, "stable_charges": [0, -1], "further_charges_may_be_stable": true, "transition_levels": [{"charges": "0/-1", "above_valence_band_eV": 0.79, "below_conduction_band_eV": 3.58}], "formation_energy_with_fermi_level_at_valence_band_top_eV": {"0": 2.12, "-1": 2.91}, "formation_energy_with_fermi_level_in_mid_gap_eV": 0.72, "growth_for_these_energies": {"favours_the_defect": "most", "chemical_potentials_from_elements_at_0_K_eV": {"Mg": -0.85, "Ga": -0.28}, "in_equilibrium_with": ["N₂ gas at 1000 K and 1 bar", "solid AlN from the Materials Project", "solid Mg₃N₂ from the Materials Project"]}, "unpaired_electrons": {"0": 1, "-1": 0}}, "ground_state": {"method": "r²SCAN", "program": "our DFT code", "energy_above_hull_meV_per_atom": 3, "magnetic_order": "none"}, "notes_on_the_results": {"notes": ["Aligned by the mean electrostatic potential, HSE06's valence-band top lies 0.62 eV below r²SCAN's, and its conduction-band bottom 0.20 eV above r²SCAN's, whose gap is 3.57 eV with the supercell's settings. Unless it is said below, a deep level stays put while those edges move, so its depth changes by that edge's shift.", "The formation energies and levels are from single points in our DFT code with r²SCAN, at the same k-point, on the structures that VASP relaxed: the perfect cell's and the defect's at charges of +1 and −1, and also as the trapped hole distorts it. The elements' energies are our DFT code's too, as the chemical potentials are. The structures, the spins, the orbitals that decide which states count and the relaxation that follows a capture are VASP's. So are r²SCAN's own gap and band edges above.", "At the level (0/−1) the hole is localised on a single N (one with 2 Al, 1 Ga and 1 Mg neighbours), though it is at the point of spreading. Its energy is taken from the orbital that it empties, in the distorted cell with that orbital filled, since r²SCAN would spread it out, and moves with the valence-band top from r²SCAN to HSE06. It isn't known whether the defect can turn positive, since no starting structure put a second hole into the first one's distortion.", "At a charge of −1, it has 4 N at 2.03 to 2.05 Å, where Ga had 4 N at 1.95 Å. At a charge of 0 the defect has the localised hole. 52% of its orbital is on one N, with 16% in all on two more N nearby. The first N's 2 bonds to Al, of 1.85 Å, lengthen by 0.06 Å, its bond to Ga, of 1.90 Å, lengthens by 0.06 Å, and its bond to Mg, of 2.03 Å, lengthens by 0.17 Å.", "These energies put the crystal 3 meV per atom above its competing phases of other formulas, which is within the functional's error, so it is taken as level with them, which narrows the chemical potentials' range or fixes them.", "At a charge of 0 the defect can capture an electron from the conduction-band bottom, which frees 3.58 eV. Its luminescence isn't settled, since no structure was found in which the atoms are at rest and the carrier is still tightly trapped in the same way.", "With the Fermi level at the valence-band top, the formation energy is 3.68 eV at a charge of +1. By these runs that charge is never stable, and in a larger cell the defect may not keep it.", "N₂ is taken as no richer than at 1000 K and 1 bar, and all else is at 0 K. With the Fermi level less than 1.46 eV below the conduction-band bottom its energy is below zero, so it would form until it had pushed the Fermi level back.", "Only the nearest neighbours are listed, so longer bonds may be left out. HSE06 often makes so wide a gap too narrow, by a few tenths of an eV or, in the widest, by over 2 eV, so levels may lie further from one edge or both than is given, and one just inside the true gap may be missed. The edges' error also passes into the formation energies of charged states, and of those with a shallow or localised carrier."]}, "run_times": {"this_property": ["Our DFT code, r²SCAN single point, 5 runs: from 5 s (8 atoms, 108 k-points) to 20 s (64 atoms, 1 k-point, charged cell) on 4 vCPUs, summing to 78 s.", "Our DFT code, HSE06 single point (8 atoms, 72 k-points): 9 s on 16 vCPUs (AMD EPYC).", "Our DFT code, r²SCAN single point with band energies, 2 runs (8 atoms, 250 k-points): 7 s (bands at 4 k-points) and 11 s (bands at 18 k-points) on 4 vCPUs.", "Our DFT code, r²SCAN DFPT Γ-point phonons, permittivity and Born charges with their ground state (8 atoms, 108 k-points, further k-points of its own for the field's response): 10 s on 16 vCPUs (AMD EPYC).", "pydefect, finite-size charge corrections, 11 runs: 2 to 4 s each on 4 vCPUs (AMD EPYC), summing to 28 s.", "Its runs, timed or not, include those on the perfect crystal, and any on an element, but not those behind its hull of competing phases."]}}